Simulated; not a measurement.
{"formula": "PN2H", "space_group": "P2/c", "property": "band gap under pressure", "method": {"name": "r²SCAN, from cells of slightly less and more volume with the shape and atoms relaxed, at 0 K", "program": "dft", "known_error": "In our tests of r²SCAN on nine mostly stiff crystals without moments, the gap's dE/d ln V was on average 1.0 eV from the measured one and its dE/dP 7 meV per GPa, though a soft crystal's error per GPa can be many times that."}, "notes": ["The remaining notes are on the crystal's structure and ground state.", "A real form can lie above another if it is made at high pressure or temperature. DFT can also misrank two forms, as r²SCAN puts rutile above anatase, and hcp Co above bcc.", "The gap in r²SCAN is typically 20 to 30% too narrow, by our tests."], "caution": "Some of these results are doubtful; see the notes after them.", "values": {"gap_slope_with_pressure_meV_per_GPa": null, "gap_slope_with_log_volume_eV": null, "least_direct_gap_slope_with_log_volume_eV": -0.44, "hydrostatic_bulk_modulus_GPa": 59.5}, "structure": {"cell": {"a": 7.924, "b": 4.845, "c": 8.207, "beta": 108.64}, "sites": [["P", "4g", 0.182, 0.1884, 0.3824], ["P", "4g", 0.3177, 0.2934, 0.7679], ["N", "2e", 0, 0.2797, 0.25], ["N", "2f", 0.5, 0.8022, 0.25], ["N", "4g", 0.1654, 0.2832, 0.5726], ["N", "4g", 0.245, 0.1246, 0.8976], ["N", "4g", 0.3382, 0.3805, 0.3401], ["H", "4g", 0.0374, 0.3053, 0.5716], ["H", "4g", 0.46, 0.2909, 0.3677]], "relaxed_in": "r²SCAN", "starting_structure": "a calculated one from the Materials Project"}, "ground_state": {"method": "r²SCAN", "program": "dft", "energy_above_hull_meV_per_atom": 9, "band_gap_eV": 5.5, "magnetic_order": "none"}, "notes_on_the_results": {"notes": ["With 2% less and more volume (steps of 0.02 in ln V), and the shape and atoms relaxed, the pressure changes by +1.25 and −1.13 GPa, which is a bulk modulus of 59.5 GPa. Each 1% of volume changes a by 0.44%, b by 0.24% and c by 0.35%, and the angles too.", "The r²SCAN gap changes by −6 meV when squeezed and by −17 meV when stretched. Those make no single slope, as the top of the valence bands moves to another k-point when squeezed. The squeezed side alone gives a dE/d ln V of 0.32 eV and the stretched side −0.86, and neither counts as a result.", "The least direct gap changes by +7 meV when squeezed and by −10 meV when stretched, so its dE/d ln V is −0.44 eV and its dE/dP is 7.3 meV per GPa.", "A slope of under 1 eV in the volume is within the method's error, so even its sign is unsure.", "The remaining notes are on the crystal's structure and ground state.", "The crystal lies 9 meV per atom above another structure of this formula, one from the Materials Project in space group P2_12_12_1."]}, "run_times": {"this_property": ["r²SCAN relaxation in a fixed cell, 7 runs (32 atoms, 140 k-points): from 12 s (2 steps) to 31 s (7 steps) on 16 vCPUs (AMD EPYC), summing to 2.7 min.", "r²SCAN single point with band energies, 3 runs (32 atoms, 32 k-points): from 9 s (bands at 57 k-points) to 10 s (bands at 55 k-points) on 16 vCPUs (AMD EPYC), summing to 29 s.", "Together these used 51 vCPU-minutes."]}}